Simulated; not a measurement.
{"formula": "Mn5Ir", "space_group": "Amm2", "property": "electric field gradients and quadrupole couplings", "method": {"name": "r²SCAN", "program": "dft", "known_error": "These runs use the DFT code's usual PAW data, as the ground state did."}, "notes": ["The gradients are for atoms at rest. Vzz is the tensor's principal value of largest size. A coupling is the size of eQVzz/h, for the isotope's tabulated quadrupole moment Q (Stone, IAEA, INDC(NDS)-0833, 2021). A site's number counts its element's sites in the structure's order.", "Spin–orbit coupling is left out, which can move the gradients at and beside Ir. In our tests it moved some heavy elements' by next to nothing, and Bi's in Bi₂Se₃ by over half.", "The gradients are those of the magnetic state, whose order, uneven filling of the orbitals or slight distortion can give a site a gradient or an asymmetry that the structure's symmetry forbids. Where it makes a site's atoms differ, the largest is given. An NQR line leaves out the hyperfine field of that order, which would split it.", "The remaining notes are on the crystal's structure and ground state.", "A non-collinear magnetic order, of which none was calculated, may be lower.", "r²SCAN can give a metal moments that are too large, or that the real one lacks, and can choose the wrong order.", "r²SCAN's large moments on Mn made several metals' volumes over 5% too large in our tests."], "caution": "Some of these results are doubtful; see the notes after them.", "structure": {"cell": {"a": 4.429, "b": 8.331, "c": 4.619}, "sites": [["Mn", "2a", 0, 0, 0], ["Mn", "4d", 0, 0.1651, 0.4677], ["Mn", "4e", 0.5, 0.1701, 0.8465], ["Ir", "2b", 0.5, 0, 0.3502]], "relaxed_in": "r²SCAN", "starting_structure": "a calculated one from the Alexandria database"}, "values": {"sites": {"Mn1": {"Vzz_1e21_V_per_m2": 1.87, "asymmetry": 0.85, "isotope": "55Mn", "quadrupole_coupling_size_MHz": 14.9, "highest_NQR_line_MHz": 4.05}, "Mn2": {"Vzz_1e21_V_per_m2": -2.3, "asymmetry": 0.6, "isotope": "55Mn", "quadrupole_coupling_size_MHz": 18.4, "highest_NQR_line_MHz": 5.2}, "Mn3": {"Vzz_1e21_V_per_m2": 2.59, "asymmetry": 0.7, "isotope": "55Mn", "quadrupole_coupling_size_MHz": 20.7, "highest_NQR_line_MHz": 5.74}, "Ir": {"Vzz_1e21_V_per_m2": 11.3, "asymmetry": 0.02, "Vzz_axis": "along b (towards a neighbouring Mn)", "isotope": "191Ir", "quadrupole_coupling_size_MHz": 224, "highest_NQR_line_MHz": 112}}}, "ground_state": {"method": "r²SCAN", "program": "dft", "energy_above_hull_meV_per_atom": 29, "magnetic_order": "antiferromagnetic"}, "notes_on_the_results": {"notes": ["By Löwdin's projections in the DFT code, Ir's d orbitals hold 8.24 electrons, and dxy + dx²−y² − (dxz + dyz)/2 − dz² is +0.04, with z along the axis of Vzz. These counts move charge from anions to cations, so they compare only between sites with like neighbours, and to about 0.03 electron. A positive imbalance makes Vzz more positive, but uneven p orbitals, which aren't counted, often outweigh it.", "The gradient at Ir is less sure than the known error says.", "At Mn1, Mn2 and Mn3, a coarser mesh of k-points may change the gradient by up to a quarter, or by 0.04 × 10²¹ V/m² where it is small.", "Where the asymmetry is near 1, Vzz's sign and axis say little.", "The remaining notes are on the crystal's structure and ground state.", "The crystal's relaxation began in space group P-62m with 6 atoms in the primitive cell, and didn't keep that symmetry.", "Another structure of this formula, one from Alexandria in space group Cmmm, lies 17 meV per atom below the crystal."]}, "run_times": {"this_property": ["r²SCAN single point with electric field gradients (12 atoms, 1,100 k-points, spin-polarised): 1.9 min on 16 vCPUs (Intel Xeon).", "r²SCAN single point with electric field gradients on a coarser k-mesh as a check (12 atoms, 540 k-points, spin-polarised): 2.5 min on 4 vCPUs (Intel Xeon).", "r²SCAN single point (12 atoms, 600 k-points, spin-polarised): 51 s on 16 vCPUs (AMD EPYC).", "Together these used 54 vCPU-minutes."]}}